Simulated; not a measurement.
{"formula": "V5WAl2", "space_group": "Pbam", "property": "electric field gradients and quadrupole couplings", "method": {"name": "r²SCAN", "program": "dft", "known_error": "In our tests on 74 crystals, none a known magnet or with a U, 83 quadrupole couplings lay typically 10% from the measured ones, but small ones can be far off, and in four salts with nearly degenerate d orbitals Fe's Mössbauer splittings were mostly 1.6 to 3 times too large."}, "notes": ["The gradients are for atoms at rest. Vzz is the tensor's principal value of largest size. A coupling is the size of eQVzz/h, for the isotope's tabulated quadrupole moment Q (Stone, IAEA, INDC(NDS)-0833, 2021). A site's number counts its element's sites in the structure's order.", "Spin–orbit coupling is left out, which can move the gradients at and beside W. In our tests it moved some heavy elements' by next to nothing, and Bi's in Bi₂Se₃ by over half.", "We haven't compared a gradient at W with measurement, so the known error doesn't cover it.", "The gradients are those of the magnetic state, whose order, uneven filling of the orbitals or slight distortion can give a site a gradient or an asymmetry that the structure's symmetry forbids. Where it makes a site's atoms differ, the largest is given. An NQR line leaves out the hyperfine field of that order, which would split it.", "The remaining notes are on the crystal's structure and ground state.", "r²SCAN can give a metal moments that are too large, or that the real one lacks, and can choose the wrong order."], "caution": "Some of these results are doubtful; see the notes after them.", "structure": {"cell": {"a": 5.214, "b": 10.238, "c": 4.193}, "sites": [["V", "2a", 0, 0, 0], ["V", "4g", 0.1071, 0.2467, 0], ["V", "4h", 0.1789, 0.633, 0.5], ["W", "2c", 0, 0.5, 0], ["Al", "4h", 0.1841, 0.884, 0.5]], "relaxed_in": "r²SCAN", "starting_structure": "a calculated one from the Alexandria database"}, "values": {"sites": {"V1": {"Vzz_1e21_V_per_m2": -3.47, "asymmetry": 0.26, "isotope": "51V", "quadrupole_coupling_size_MHz": 4.36, "highest_NQR_line_MHz": 0.928}, "V2": {"Vzz_1e21_V_per_m2": -2.55, "asymmetry": 0.72, "isotope": "51V", "quadrupole_coupling_size_MHz": 3.2, "highest_NQR_line_MHz": 0.648}, "V3": {"Vzz_1e21_V_per_m2": -5.69, "asymmetry": 0.36, "isotope": "51V", "quadrupole_coupling_size_MHz": 7.15, "highest_NQR_line_MHz": 1.51}, "W": {"Vzz_1e21_V_per_m2": 11.5, "asymmetry": 0.4}, "Al": {"Vzz_1e21_V_per_m2": 0.44, "asymmetry": 0.74, "Vzz_axis": "at 36° to its shortest bond (to V)", "isotope": "27Al", "quadrupole_coupling_size_MHz": 1.58, "highest_NQR_line_MHz": 0.436}}}, "ground_state": {"method": "r²SCAN", "program": "dft", "energy_above_hull_meV_per_atom": 89, "magnetic_order": "ferromagnetic", "kind_of_order_is_decided_in_this_method": false}, "notes_on_the_results": {"notes": ["By Löwdin's projections, Al's p orbital along the axis of Vzz holds 0.86 electrons, and the two across it 0.94 each on average. These counts move charge from anions to cations, so they compare only between sites with like neighbours, and to about 0.03 electron. In our tests an imbalance of under 0.2 electron followed the gradient poorly.", "At V1, V2, V3 and W, a coarser mesh of k-points may change the gradient by up to a quarter, or by 0.04 × 10²¹ V/m² where it is small.", "The remaining notes are on the crystal's structure and ground state.", "The magnetic order is undecided, since the lowest states are too close to rank with confidence."]}, "run_times": {"this_property": ["r²SCAN single point with electric field gradients, 2 runs (16 atoms, spin-polarised): 54 s (384 k-points) and 2.0 min (840 k-points) on 16 vCPUs (Intel Xeon).", "r²SCAN single point (16 atoms, 384 k-points, spin-polarised): 72 s on 16 vCPUs (Intel Xeon).", "Together these used 66 vCPU-minutes."]}}